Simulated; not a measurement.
{"formula": "WCoNi4", "space_group": "C2/m", "property": "magnetic ground state among collinear orders", "method": {"name": "r²SCAN", "program": "dft", "known_error": "On metals of V to Ni other than oxides and halides in our tests, it told rightly whether a magnet has a net moment or is an antiferromagnet in 82 of 96, made strong magnets' net moments 14% too large on average, and gave moments to 13 of 22 that have no magnetic order. Its competing phases and elements may have used any of our builds. Put on one zero, their energies agreed within 0.13 meV per atom in nine of ten, but about one magnetic run in fifty ended in another state."}, "notes": ["The moments are spins alone, and a site's is that within a sphere whose radius is about 0.4 of its atom's shortest bond.", "A label such as Ni1 counts that element's sites, in the structure's order.", "The values with spin–orbit coupling rest on a further run, with no atom moved and the spins started along c. All the others leave it out.", "Moments that are too large can reverse the polarisation's sign, as they do in iron.", "r²SCAN puts the magnetic metals Cr, Fe and Co too low in energy beside many of their compounds, so one that has been made can seem unstable, most of all where that element is among its competing phases.", "In our tests r²SCAN made most magnetic metals' net moments too large, a few by over half. A weak moment can be several times too large, and even a large one may not be real."], "caution": "Some of these results are doubtful; see the notes after them.", "structure": {"cell": {"a": 4.374, "b": 7.51, "c": 4.38, "beta": 109.07}, "sites": [["W", "2a", 0, 0, 0], ["Co", "2d", 0, 0.5, 0.5], ["Ni", "4g", 0, 0.335, 0], ["Ni", "4h", 0, 0.1681, 0.5]], "relaxed_in": "r²SCAN", "starting_structure": "a calculated one from the Alexandria database"}, "values": {"magnetic_order": "ferromagnetic", "kind_of_order_is_decided_in_this_method": true, "net_moment_μB_per_formula_unit": 3.09, "magnetisation_T": 0.53, "site_moments_μB": {"Co": 1.93, "Ni1": 0.2, "Ni2": 0.46}, "spin_polarisation_at_fermi_level_percent": -50, "with_spin_orbit": {"sizes_of_spin_moments_μB": {"Co": 1.92, "Ni": {"from": 0.19, "to": 0.45}}, "net_spin_moment_μB_per_formula_unit": 3.07}, "without_it_on_the_same_k_points": {"sizes_of_spin_moments_μB": {"Co": 1.93, "Ni": {"from": 0.2, "to": 0.46}}, "net_spin_moment_μB_per_formula_unit": 3.08}, "list_of_orders": [{"order": "parallel spins", "energy_meV_per_magnetic_atom": 0}, {"order": "spins opposed in none of the Co–Co pairs at 4.35 Å and 1/4 at 4.38 Å", "energy_meV_per_magnetic_atom": 29}, {"order": "spins opposed in none of the Co–Co pairs at 4.35 Å and half at 4.38 Å", "energy_meV_per_magnetic_atom": 49}, {"order": "spins opposed in all of the Co–Co pairs at 4.35 Å and none at 4.38 Å", "energy_meV_per_magnetic_atom": 74}]}, "ground_state": {"method": "r²SCAN", "program": "dft", "energy_above_hull_meV_per_atom": 60}, "notes_on_the_results": {"notes": ["By their coarse meshes of k-points, the list's energies can be several meV off.", "The polarisation is averaged over about 0.1 eV, and is negative since it favours the minority spin.", "This is the lowest state found from ten collinear starts. The list's distances and energies, per Co, are from rougher runs with fewer k-points, on the structure relaxed from parallel spins. With the two compared states relaxed and with the full k-points, the best other state of short period (spins opposed in none of the pairs at 4.35 Å and half at 4.38 Å) lies 47 meV per Co higher. An order that turns over less often, as with two layers up and two down, or unevenly, as with one spin in four, lies closer to parallel spins, at +27 meV per Co with the full k-points, but isn't counted as the best other state. The list leaves out further states, from +94 up."]}}